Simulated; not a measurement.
{"formula": "LiY3Rh2", "space_group": "P-3m1", "property": "relaxed structure and formation energy", "method": {"name": "r²SCAN", "program": "dft", "known_error": "On alloys and other crystals with few anions or none in our tests, it missed measured formation enthalpies by 0.05 eV per atom and volumes by 1.5% on average. Its competing phases and elements may have used any of our builds. Put on one zero, their energies agreed within 0.13 meV per atom in nine of ten, but about one magnetic run in fifty ended in another state."}, "notes": ["A learned potential took the relaxation's first steps, and DFT finished it. No distortion of lower symmetry was looked for, except any that an order of spins or orbitals brings, so the crystal may be unstable against one.", "The hull is built from a list of measured and predicted phases of these elements, in the same method. Most of those were relaxed by a learned potential and then loosely by DFT, which in a few left the potential's cell as it was.", "In our tests the cohesive energies of 22 transition metals missed by 0.4 eV per atom on average, and a compound carries its elements' errors in proportion.", "The states at the Fermi level are averaged over about 0.1 eV.", "A label such as Y1 counts that element's sites, in the structure's order.", "The formation energy is relative to bcc Li, hcp Y (ferromagnetic in r²SCAN, unlike the real metal; the moments lower that metal by about 40 meV per Y atom) and fcc Rh.", "Our list of phases has no other structure of this formula, so none was compared."], "structure": {"cell": {"a": 4.868, "c": 12.195}, "sites": [["Li", "2d", "1/3", "2/3", 0.1714], ["Y", "2c", 0, 0, 0.2599], ["Y", "2d", "1/3", "2/3", 0.4234], ["Y", "2d", "1/3", "2/3", 0.9176], ["Rh", "1a", 0, 0, 0], ["Rh", "1b", 0, 0, 0.5], ["Rh", "2d", "1/3", "2/3", 0.6696]], "relaxed_in": "r²SCAN", "before_relaxation": {"source": "a calculated one from the Alexandria database", "space_group": "P-3m1", "cell": {"a": 4.903, "c": 12.165}, "sites": [["Li", "2d", "1/3", "2/3", 0.1701], ["Y", "2c", 0, 0, 0.2583], ["Y", "2d", "1/3", "2/3", 0.4231], ["Y", "2d", "1/3", "2/3", 0.917], ["Rh", "1a", 0, 0, 0], ["Rh", "1b", 0, 0, 0.5], ["Rh", "2d", "1/3", "2/3", 0.6711]]}}, "values": {"formation_energy_eV_per_atom": -0.62, "energy_above_hull_meV_per_atom": 18, "cohesive_energy_eV_per_atom": 4.76, "band_gap_eV": 0.0, "states_at_fermi_level_per_eV_per_atom": 0.5, "unenhanced_sommerfeld_coefficient_mJ_per_K2_per_mol_of_atoms": 1.19, "density_g_per_cm3": 6.36, "volume_Å3_per_atom": 20.85, "magnetic_order": "none", "dimensions_of_bonding": 3, "is_polar": false, "nearest_neighbours_Å": {"Y–Rh": 2.93, "Li–Y": 3.01}, "neighbours": {"Li": "8 Y (6 at 3.01, 1 at 3.07 and 1 at 3.09 Å) and 6 Rh (3 at 3.41 and 3 at 3.50 Å)", "Y1": "5 Rh (1 at 2.93, 3 at 2.94 and 1 at 3.17 Å), 3 Li at 3.01 Å and 6 Y (3 at 3.45 and 3 at 3.55 Å)", "Y2": "7 Rh (3 at 2.96, 1 at 3.00 and 3 at 3.03 Å), 1 Li at 3.07 Å and 6 Y (3 at 3.37 and 3 at 3.45 Å)", "Y3": "4 Rh (3 at 2.98 and 1 at 3.02 Å), 4 Li (3 at 3.01 and 1 at 3.09 Å) and 6 Y (3 at 3.45 and 3 at 3.55 Å)", "Rh1": "8 Y (6 at 2.98 and 2 at 3.17 Å) and 6 Li at 3.50 Å", "Rh2": "8 Y (2 at 2.93 and 6 at 2.96 Å) [cube]", "Rh3": "8 Y at 2.94 to 3.03 Å and 3 Li at 3.41 Å"}, "shortest_distances_of_other_pairs_Å": {"Rh–Rh": 3.49}, "lowest_mixture_of_other_formulas": [{"formula": "Y5Rh3", "space_group": "P4/ncc", "share_of_atoms": 0.444, "formation_energy_eV_per_atom": -0.737, "structure_is_by_analogy": true}, {"formula": "LiY4Rh3", "space_group": "R-3m", "share_of_atoms": 0.444, "formation_energy_eV_per_atom": -0.698, "structure_is_by_analogy": true}, {"formula": "Li", "share_of_atoms": 0.111}], "energy_above_that_mixture_meV_per_atom": 18}, "notes_on_the_results": {"notes": ["The relaxed crystal is itself among the listed phases, one from Alexandria.", "No lower state came from starting with parallel or opposed spins."]}, "run_times": {"relaxation_and_ground_state": ["The learned potential PET-MAD, first guess at the structure, which DFT may not use (12 atoms): 10 s on 4 vCPUs (Intel Xeon).", "r²SCAN single point, 10 runs (12 atoms): from 4 s (144 k-points, light settings) to 12 s (144 k-points, spin-polarised, light settings) on 4 vCPUs (AMD EPYC), summing to 79 s.", "r²SCAN single point, 2 runs (24 atoms, spin-polarised, light settings): 8 s (98 k-points) and 11 s (72 k-points) on 16 vCPUs (AMD EPYC).", "r²SCAN relaxation (12 atoms, 192 k-points, 5 steps): 5 s on 16 vCPUs (AMD EPYC).", "r²SCAN single point with band energies (12 atoms, 243 k-points, bands at 111 k-points): 6 s on 16 vCPUs (AMD EPYC).", "Together these used 14 vCPU-minutes."]}}